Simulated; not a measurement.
{"formula": "Ba2PdBi3", "space_group": "Pmm2", "property": "optical response and colour of a metal", "method": {"name": "r²SCAN+rVV10", "program": "dft", "known_error": "In our tests on 21 metals, its reflectance near 633 nm missed the measured one by 4 percentage points in the median, but by 19 to 28 in copper, TiN and AuAl₂, and in an earlier test by 38 in VN."}, "notes": ["The spectrum is that of independent particles, without local fields or spin–orbit coupling. The free electrons' damping isn't calculated, but taken as 0.1 eV. The transitions between bands are smeared by 0.1 eV, and their lifetimes, which would smooth peaks and dips, are left out.", "A reflectance is a flat surface's at normal incidence, and the colour is that of its mirror reflection in daylight. They and ε are means over polarisations. The film is free-standing and has that mean ε, and the sunlight is AM1.5G. The sphere is far smaller than the wavelength, and a value for a range is a mean over photon energy. The dip is the lowest clear local minimum from 390 to 750 nm, and its place is only rough.", "The lowest plasmon is taken as the first energy at which ε₁ rises through zero with an ε₂ under 2, or under 5 if that zero is sharp. The strongest peak of energy loss can lie far higher. Over 8 eV ε₁ often grazes zero, so the plasmon can be many eV wide, and another zero could have counted. Its energy hasn't been tested against measurement."], "structure": {"cell": {"a": 4.799, "b": 4.999, "c": 8.781}, "sites": [["Ba", "1a", 0, 0, 0], ["Ba", "1b", 0, 0.5, 0.4835], ["Pd", "1c", 0.5, 0, 0.301], ["Bi", "1c", 0.5, 0, 0.6093], ["Bi", "1d", 0.5, 0.5, 0.1845], ["Bi", "1d", 0.5, 0.5, 0.8193]], "relaxed_in": "r²SCAN+rVV10", "starting_structure": "a calculated one from the Alexandria database"}, "values": {"unscreened_plasma_energy_of_free_electrons_eV": 2.53, "least_unscreened_plasma_energy_over_polarisations_eV": 2.15, "polarisation_of_plasmon_and_onset": "along a", "lowest_plasmon_eV": 11.31, "interband_onset_eV": null, "reflectance_percent": {"450 nm": 45, "550 nm": 46, "633 nm": 45, "650 nm": 45}, "permittivity_at_633_nm": {"ε1": 1.6, "ε2": 16}, "dip_in_reflectance": {"wavelength_nm": 740, "reflectance_percent": 42}, "interband_ε2": {"0.5 eV": 15, "0.75 eV": 13, "1 eV": 22, "1.25 eV": 22, "1.5 eV": 20, "2 eV": 16, "3 eV": 8.6, "5 eV": 6.5}, "colour_CIELAB": {"L*": 73, "a*": 0, "b*": 1, "C*": 1}, "sunlight_absorbed_by_an_opaque_piece_percent": 54, "daylight_through_a_10_nm_film_percent": 33, "width_of_hyperbolic_range_eV": 0.29, "absorption_of_a_small_sphere_in_water_um2_per_um3": {"400 to 700 nm": 16, "700 to 1350 nm": 6.4}, "mean_interband_ε2_from_800_to_2500_nm": 18}, "ground_state": {"method": "r²SCAN+rVV10", "program": "dft", "energy_above_hull_meV_per_atom": 82, "magnetic_order": "none"}, "notes_on_the_results": {"notes": ["The free electrons' plasma energy is 2.53 eV (2.8 along a, 2.1 along b and 2.6 along c). The plasmon is given for light polarised along a, where the crystal conducts best. That polarisation's ε₁ first rises through zero at 1.03 eV, but with an ε₂ of 4.2 that is too damped to count as a plasmon. With such a loss a zero counts only if its width is under a fifth of its energy, and this one's width is 0.58 eV. The lowest zero that is sharp, or has little loss, is the plasmon at 11.31 eV.", "Up to 8 eV, the mean ε₂ of the transitions between bands has a local peak of 22 at 1.3 eV. For light polarised along a, the ε₂ of the transitions between bands is already over 1 at 0.3 eV, the lowest energy that is looked at, so no onset is given. A clear window, in which it stays under 1 just above the plasmon, is looked for only where the plasmon lies under 5 eV.", "At 633 nm, by axis, ε is 6.8 + 3.5i along a, 3.1 + 19i along b and −5.2 + 26i along c. Depending on the polarisation, it reflects 23% along a, 50% along b and 62% along c, a contrast of 38 points by the unrounded values.", "Between 0.5 and 5 eV, a small sphere of it in water absorbs with its most prominent peak at 0.89 eV, where its cross-section for each volume is 8.4 μm² per μm³ and ε is −3.0 + 4.2i for the polarisation that absorbs most. By 5 eV that cross-section has risen further, to 71. The sphere's plasmon needs ε₁ near −3.5 and a small ε₂.", "From 0.55 eV to 0.84 eV the crystal is hyperbolic: ε₁ is negative for one polarisation and positive for another, and in both larger in size than ε₂. The loss matters least at 0.69 eV, where ε is −12 + 6.2i along a, 25 + 13i along b and 23 + 17i along c. Its lower end is set by the positive ε₁, and just beyond it ε is 13 + 13i along b. Its upper end is set by the negative ε₁, and just beyond it ε is −4.2 + 4.4i along a."]}, "run_times": {"this_property": ["r²SCAN+rVV10 single point with independent-particle optics (6 atoms, 280 k-points, 140-point k-mesh for the optics, 114 bands, k·p interpolation between the k-points): 74 s on 4 vCPUs (AMD EPYC)."]}}